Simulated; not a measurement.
{"formula": "Na4Au2AsP", "space_group": "Amm2", "property": "orbital make-up of the electronic states", "method": {"name": "r²SCAN, with Löwdin's projections of the states", "program": "our DFT code", "known_error": "In our tests on 61 crystals, our DFT code and VASP agreed within 0.05 eV on a centre and 1 point on a share nine times in ten, but another choice of orbitals often changes a share by 10 to 60% of itself, and typically moves a centre by 0.1 eV, or by 0.3 for an early metal's d and 0.7 for a metal's p."}, "notes": ["Our DFT code projects the states on free atoms' orbitals, made orthogonal by Löwdin's method, and our own script averages over energy, so counts and shares are approximate.", "A shell's centre is the mean energy of the middle 80% of its filled states, over all its element's atoms, and its marks are the means around their 10% and 90% points. Its count includes its share of the bonds, so a formally empty shell has one too.", "Energies are from the valence-band top, and states are counted down to −12 eV, or −17 for As 4s, As 4p and P 3p. A shell may have gaps between its marks, so its centre is a mean and needn't be a level. Weight in a distant band can pull a mark far out, and the centre too.", "The shares of the highest filled and the lowest empty state are means over any states that are degenerate with them. Those within 0.3 eV can differ, since a flatter band nearby can outweigh that state.", "These states are calculated without spin–orbit coupling, which would split Au 5d.", "The remaining notes are on the crystal's structure and ground state.", "With spin–orbit coupling a gap in r²SCAN is usually too narrow, so it needn't be nearer the real one than the gap without."], "caution": "Some of these results are doubtful; see the notes after them.", "structure": {"cell": {"a": 5.741, "b": 8.718, "c": 6.989}, "sites": [["Na", "4d", 0, 0.1789, 0], ["Na", "4e", 0.5, 0.1787, 0.3002], ["Au", "4c", 0.25, 0, 0.6603], ["As", "2a", 0, 0, 0.3642], ["P", "2b", 0.5, 0, 0.9346]], "relaxed_in": "r²SCAN", "starting_structure": "a calculated one from the Open Quantum Materials Database"}, "values": {"filled_shells": {"Au 5d": {"electrons_per_atom": 9.7, "centre_eV": -4.28, "lower_mark_eV": -5.5, "upper_mark_eV": -2.8}, "As 4s": {"electrons_per_atom": 1.7, "centre_eV": -10.28, "lower_mark_eV": -11.1, "upper_mark_eV": -5.9}, "As 4p": {"electrons_per_atom": 4.4, "centre_eV": -1.91, "lower_mark_eV": -4.9, "upper_mark_eV": -0.5}, "P 3p": {"electrons_per_atom": 4.4, "centre_eV": -2.11, "lower_mark_eV": -5.2, "upper_mark_eV": -0.5}}, "shares_within_0.3_eV_of_the_valence_band_top_percent": {"As 4p": 29, "Au 5d": 28, "P 3p": 28, "the rest": 15}, "shares_within_0.3_eV_of_the_conduction_band_bottom_percent": {"As 4p": 4, "P 3p": 3, "Au 5d": 1, "As 4s": 1, "the rest": 90}, "shares_of_the_highest_filled_state_percent": {"P 3p": 42, "As 4p": 41, "Au 5d": 12, "the rest": 5}, "shares_of_the_lowest_empty_state_percent": {"As 4p": 1, "the rest": 99}}, "ground_state": {"method": "r²SCAN", "program": "our DFT code", "energy_above_hull_meV_per_atom": 0, "magnetic_order": "none"}, "notes_on_the_results": {"notes": ["The rest of the states lies in shells that aren't named, such as most elements' outer s, or in no orbital, as between the atoms. At the conduction-band bottom it is so large that the named shells are a poor description. Most metals' empty p shells aren't projected on, so their neighbours' counts and shares take in part of that weight.", "The remaining notes are on the crystal's structure and ground state.", "At its size, the gap in r²SCAN is typically 20 to 40% too narrow, by our tests, and can be under half the real one."]}, "run_times": {"this_property": ["Our DFT code, r²SCAN single point with density of states (8 atoms, 180 k-points, 10×10×10 k-mesh for the density of states): 15 s on 16 vCPUs (AMD EPYC)."]}}